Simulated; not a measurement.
{"formula": "K3TlMn2Br8", "space_group": "P-3m1", "property": "magnetic ground state among collinear orders", "method": {"name": "r²SCAN+U+rVV10 (U = 1.7 eV on Mn)", "program": "dft", "known_error": "On oxides and halides with a U in our tests, it told rightly whether a magnet has a net moment or is an antiferromagnet in 158 of 184, missed measured ordered moments by 0.3 μB on average, and gave an order to 10 of 11 that really have none. Its competing phases and elements may have used any of our builds. Put on one zero, their energies agreed within 0.13 meV per atom in nine of ten, but about one magnetic run in fifty ended in another state."}, "notes": ["The moments are spins alone, and a site's is that within a sphere whose radius is about 0.4 of its atom's shortest bond.", "The values with spin–orbit coupling rest on a further run, with no atom moved and the spins started along c. All the others leave it out.", "In our tests on five chlorides and bromides, the gap in r²SCAN with a U was up to 1.5 eV too narrow.", "With spin–orbit coupling a gap in r²SCAN+U+rVV10 is usually too narrow, so it needn't be nearer the real one than the gap without."], "caution": "Some of these results are doubtful; see the notes after them.", "values": {"magnetic_order": "antiferromagnetic", "kind_of_order_is_decided_in_this_method": true, "net_moment_μB_per_formula_unit": 0.0, "site_moments_μB": {"Mn": [4.36, -4.36]}, "with_spin_orbit": {"sizes_of_spin_moments_μB": {"Mn": 4.36}}, "without_it_on_the_same_k_points": {"sizes_of_spin_moments_μB": {"Mn": 4.36}}, "list_of_orders": [{"order": "the ground state's order (spins opposed in all of the Mn–Mn pairs at 5.49 Å and all at 7.85 Å)", "energy_meV_per_magnetic_atom": -1.5}, {"order": "spins opposed in none of the Mn–Mn pairs at 5.49 Å and all at 7.85 Å", "energy_meV_per_magnetic_atom": -1.4}, {"order": "spins opposed in 2/3 of the Mn–Mn pairs at 5.49 Å and 1/3 at 7.85 Å", "energy_meV_per_magnetic_atom": -1.4}, {"order": "spins opposed in 1/3 of the Mn–Mn pairs at 5.49 Å and 1/3 at 7.85 Å", "energy_meV_per_magnetic_atom": -1.4}, {"order": "parallel spins", "energy_meV_per_magnetic_atom": 0}]}, "structure": {"cell": {"a": 8, "c": 9.314}, "sites": [["K", "1a", 0, 0, 0], ["K", "2d", "1/3", "2/3", 0.433], ["Tl", "1b", 0, 0, 0.5], ["Mn", "2d", "1/3", "2/3", 0.8407], ["Br", "2d", "1/3", "2/3", 0.1011], ["Br", "6i", 0.1714, 0.8286, 0.7175]], "relaxed_in": "r²SCAN+U+rVV10 (U = 1.7 eV on Mn)", "starting_structure": "a calculated one from the Alexandria database"}, "ground_state": {"method": "r²SCAN+U+rVV10", "program": "dft", "energy_above_hull_meV_per_atom": 126}, "notes_on_the_results": {"notes": ["By their coarse meshes of k-points, the list's energies can be several meV off.", "Spins are opposed in all of the Mn–Mn pairs at 5.49 Å and in all at 7.85 Å. The spins form alternating (001) layers, 3.0 to 6.3 Å apart.", "This is the lowest state found from eight collinear starts. The list's distances and energies, per Mn, are from rougher runs with fewer k-points, on the structure relaxed from parallel spins. With the full k-points, and relaxed only where that promised a gain, this state lies 1.4 meV per Mn below parallel spins. Relaxing this order promised next to no gain, so its structure is the one to which the parallel start relaxed. The list leaves out further states, from −1.0 up."]}}